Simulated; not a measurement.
{"formula": "Sc7Hf", "space_group": "Fm-3m", "property": "plasma frequency and Fermi velocity", "method": {"name": "r²SCAN", "program": "The DFT code and BoltzTraP2 26.3.1", "known_error": "In our tests on 28 metals, its plasma frequencies missed the measured ones by 13% in the median and were mostly too high, most of all in the magnets Fe and FeSn, at 1.7 and 2.6 times the measured."}, "notes": ["BoltzTraP2 interpolated the bands from 104 irreducible k-points. The sums over the Fermi surface are at 300 K, without spin–orbit coupling. The plasma frequency is Drude's, unscreened. All electrons are taken to have one mean free path λ, which isn't calculated. Correlations that make electrons heavier are left out.", "These are the figures of the magnetic order that is given, and can change much with that order."], "caution": "The crystal's structure or ground state is in some doubt; see the notes after the results.", "values": {"plasma_frequency_eV": 2.75, "rms_fermi_velocity_1e5_m_per_s": 2.2, "resistivity_times_mean_free_path_1e-16_ohm_m2": 15.4, "spin_polarisation_of_current_percent": -49}, "structure": {"cell": {"a": 9.228}, "sites": [["Sc", "4a", 0, 0, 0], ["Sc", "24d", 0, 0.25, 0.25], ["Hf", "4b", 0.5, 0.5, 0.5]], "relaxed_in": "r²SCAN", "starting_structure": "a calculated one from the Alexandria database"}, "ground_state": {"method": "r²SCAN", "program": "dft", "energy_above_hull_meV_per_atom": 113, "magnetic_order": "ferromagnetic", "kind_of_order_is_decided_in_this_method": false}, "notes_on_the_results": {"notes": ["The mean plasma frequency is 1.39 eV for the majority spin and 2.37 eV for the minority spin, which add in squares. In these sums the two spins have 0.66 and 0.81 states per eV and atom, with root-mean-square velocities of 1.66 and 2.55 × 10⁵ m/s. With one relaxation time, the current's spin polarisation is 49%, in favour of the minority spin.", "The remaining notes are on the crystal's structure and ground state.", "The magnetic order is undecided, since the lowest states are too close to rank with confidence. DFT often gives a metal weak moments that the real one lacks, so this one's may not be real."]}, "run_times": {"this_property": ["r²SCAN single point with band energies (8 atoms, 8×8×8 k-mesh, bands at 20 k-points, spin-polarised): 28 s on 4 vCPUs (AMD EPYC).", "r²SCAN single point with band energies, 4 runs (8 atoms, 8×8×8 k-mesh, spin-polarised): from 13 s (bands at 104 k-points) to 25 s (bands at 320 k-points) on 16 vCPUs (AMD EPYC), summing to 71 s.", "BoltzTraP2, band interpolation and Boltzmann transport, 3 runs (8 atoms, 19 bands): from 5 s (47 irreducible k-points) to 6 s (104 irreducible k-points) on 4 vCPUs (Intel Xeon), summing to 17 s.", "Together these used 22 vCPU-minutes."]}}